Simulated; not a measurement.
{"formula": "SrCeO2I", "space_group": "Cmcm", "property": "effective masses", "method": {"name": "r²SCAN+U without spin–orbit coupling or phonons, as the bare bands' conductivity masses, averaged over each edge's carriers at 300 K", "program": "The DFT code and BoltzTraP2 26.3.1"}, "notes": ["A carrier's mass is the harmonic mean over directions.", "The distance to the next band is the least at one k-point, among the states within 0.1 eV of the edge.", "A density-of-states mass is that of one band with both spins which would hold as many carriers.", "Spin–orbit coupling on its heavy atoms can change the masses markedly.", "The moments are held in their order, which a real crystal may have lost at 300 K. Another order, even of nearly the same energy, can halve or double a heavy mass.", "These masses can depend strongly on the U, and with the same U two codes differed by a quarter in one of our tests. Real carriers in such a crystal may hop as small polarons, which are left out.", "Coordinates of k are in the reciprocal axes of the conventional cell.", "The remaining notes are on the crystal's structure and ground state.", "In our tests on UO₂, CeO₂ and CeF₃, the gap in r²SCAN+U was about 1 to 3 eV too narrow (against the measured gaps in Chen and Kaltsoyannis, J. Phys. Chem. C 126, 11426, 2022; Lukens et al., Chemical Science, 2023; and Itoh et al., Journal of Luminescence, 2009).", "r²SCAN+U can choose the wrong magnetic order, or give one to a crystal that really has none."], "caution": "Some of these results are doubtful; see the notes after them.", "structure": {"cell": {"a": 5.989, "b": 13.648, "c": 5.955}, "sites": [["Sr", "4c", 0, 0.0826, 0.25], ["Ce", "4c", 0, 0.4262, 0.25], ["O", "8e", 0.2643, 0, 0], ["I", "4c", 0, 0.7521, 0.25]], "relaxed_in": "r²SCAN+U (U = 1 eV on Ce)", "starting_structure": "a calculated one, made by putting other elements into a structure from the Materials Project or the Crystallography Open Database and relaxing it with the learned potential PET-OMat"}, "values": {"electron_mass_mₑ": 1.3, "electron_masses_by_direction_mₑ": {"along a": 0.88, "along c": 0.88, "along b": 13}, "electron_density_of_states_mass_mₑ": 1.5, "effective_density_of_conduction_states_at_300_K_per_cm3": 4.4e+19, "conduction_bottom_at": "zone-boundary point k = (0, 1, 0)", "distance_to_the_next_conduction_band_of_its_spin_eV": 0.04, "distance_to_the_conduction_bottom_of_the_other_spin_eV": 0.03, "hole_mass_mₑ": 28, "hole_masses_by_direction_mₑ": {"along b": 23, "along c": 25, "along a": 45}, "hole_density_of_states_mass_mₑ": 9.1, "effective_density_of_valence_states_at_300_K_per_cm3": 6.9e+20, "valence_top_at": "zone-boundary point k = (0, 1, 0)", "distance_to_the_next_valence_band_of_its_spin_eV": 0.0, "distance_to_the_valence_top_of_the_other_spin_eV": 2.88}, "ground_state": {"method": "r²SCAN+U", "program": "dft", "energy_above_hull_meV_per_atom": 0, "magnetic_order": "ferromagnetic", "kind_of_order_is_decided_in_this_method": false}, "notes_on_the_results": {"notes": ["HSE06 puts the conduction bottom at Γ, so the electrons' masses may differ from these.", "The gap of these bands, 1.09 eV, is well under HSE06's, 2.36, so their edges may be other states than the real ones, or have other shapes.", "The conduction band may be cerium's 4f, which r²SCAN misplaces.", "The remaining notes are on the crystal's structure and ground state.", "The magnetic order is undecided, since the lowest states are too close to rank with confidence."], "on_the_method": {"known_error": "We have no test on magnets or on bands as narrow as its holes', whose masses depend strongly on the functional and the U, and whose real carriers often hop as small polarons."}}, "run_times": {"this_property": ["r²SCAN+U single point with band energies, 6 runs (10 atoms, 192 k-points, spin-polarised): from 63 s (bands at 116 k-points) to 3.1 min (bands at 320 k-points) on 16 vCPUs (Intel Xeon), summing to 11 min.", "BoltzTraP2, band interpolation and Boltzmann transport (10 atoms, 7 bands, 403 irreducible k-points): 15 s on 4 vCPUs (AMD EPYC).", "Together these used 3.0 vCPU-hours."]}}